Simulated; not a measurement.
{"formula": "BeTe", "space_group": "P6_3mc", "property": "point defect", "of": {"defect": "Ga on Be's site"}, "method": {"name": "HSE06 supercell at one k-point, with the atoms held where r²SCAN left them after a search in PBEsol, and corrected for its size", "program": "VASP 6.6.1, with our DFT code for the band gap and the permittivities, and pydefect 0.10.1 for the correction"}, "notes": ["Charges from +1 to −1 were calculated, in a supercell of 48 atoms whose images lie 10.3 Å apart. There, at one mean-value k-point, away from Γ, VASP relaxed twelve defect structures with PBEsol, and then, with r²SCAN, the best at each charge that the defect held. A relaxation stops, often at its first step in the second functional, once it is predicted to gain under 4 meV more in the first or 8 meV in the second, and that gain is counted. One that runs out of steps may have up to 50 meV left. The size correction (after Kumagai and Oba) uses a static permittivity of 7.9 to 8.3 by axis.", "Only the nearest neighbours are listed, so longer bonds may be left out.", "The remaining notes are on the crystal's structure and ground state.", "The gap in r²SCAN is typically 20 to 30% too narrow, by our tests.", "With spin–orbit coupling a gap in r²SCAN is usually too narrow, so it needn't be nearer the real one than the gap without."], "caution": "Some of these results are doubtful; see the notes after them.", "structure": {"cell": {"a": 3.987, "c": 6.582}, "sites": [["Be", "2b", "1/3", "2/3", 0], ["Te", "2b", "1/3", "2/3", 0.3736]], "relaxed_in": "r²SCAN", "starting_structure": "a calculated one from the Materials Project"}, "values": {"host_band_gap_eV": 2.92, "stable_charges": [1, -1], "further_charges_may_be_stable": true, "transition_levels": [{"charges": "+1/-1", "above_valence_band_eV": 1.9, "below_conduction_band_eV": 1.01}]}, "ground_state": {"method": "r²SCAN", "program": "our DFT code", "energy_above_hull_meV_per_atom": 6, "magnetic_order": "none"}, "notes_on_the_results": {"notes": ["VASP then ran HSE06 on three of the defect's structures and on the perfect cell, with the atoms held. Those are the states that were stable in r²SCAN or might become so, and the hybrid hasn't tested any other charge. The valence-band top is the perfect cell's highest level, moved by r²SCAN's step from its k-point to the true top, and the gap of 2.9 eV is HSE06's by our DFT code. These values leave out spin–orbit coupling, which narrows the ground state's gap by 0.29 eV.", "As the Fermi level rises through the gap, the defect's charge goes from +1 to −1. (+1/−1) lies 1.90 eV above the valence-band top and 1.01 eV below the conduction-band bottom. It takes more than one electron at once, but there the charge 0 lies 0.03 eV higher, so near that a negative U isn't shown.", "Counting from the valence-band top, the study from r²SCAN's energies, in the same gap, has (+1/0) at 1.94 eV; (0/−1) at 1.94 eV.", "At a charge of +1, it has 4 Te at 2.58 Å, where Be had 4 Te at 2.45 Å. At a charge of −1, it has 2 Be at 2.68 to 2.75 Å and 6 Te at 2.72 to 3.23 Å, where Be had 4 Te at 2.45 Å (of which 1 Te is now 4.27 Å away), and lies 1.9 Å off the site.", "HSE06 often makes so wide a gap too narrow, by a few tenths of an eV or, in the widest, by over 2 eV, so levels may lie further from one edge or both than is given, and one just inside the true gap may be missed.", "The remaining notes are on the crystal's structure and ground state.", "The crystal lies 6 meV per atom above another structure of this formula, one from the Materials Project in space group F-43m."], "on_the_method": {"known_error": "Twenty donors' levels were 0.13 eV from measured ones on average, but the eight deeper than 0.1 eV were 0.3 off and the worst 1.2."}}, "run_times": {"this_property": ["Our DFT code, r²SCAN single point (4 atoms, 144 k-points): 3 s on 4 vCPUs (AMD EPYC).", "Our DFT code, HSE06 single point (4 atoms, 144 k-points): 9 s on 16 vCPUs (AMD EPYC).", "Our DFT code, r²SCAN single point with band energies (4 atoms, 320 k-points, bands at 4 k-points): 8 s on 4 vCPUs (AMD EPYC).", "Our DFT code, r²SCAN DFPT Γ-point phonons, permittivity and Born charges with their ground state (4 atoms, 144 k-points, 600-point k-mesh for the density and further k-points of its own for the field's response): 31 s on 4 vCPUs (AMD EPYC).", "pydefect, finite-size charge corrections, 13 runs: 2 to 3 s each on 4 vCPUs (AMD EPYC), summing to 30 s.", "Its runs, timed or not, include those on the perfect crystal, and the semilocal search for the defect's structures."]}}